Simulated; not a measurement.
{"formula": "KSnSb", "space_group": "P6_3mc", "property": "Raman spectrum", "method": {"name": "harmonic modes at Γ, from force constants by displacements in r²SCAN+rVV10, and Born charges and Raman tensors by perturbation theory in r²SCAN, with Placzek's formula for a powder's areas at 532 nm and 300 K, off resonance", "program": "The DFT code, with our own scripts for the modes, their symmetries and their areas", "known_error": "In our tests on 40 insulators, half of 110 measured Raman lines were met within 1.4%, and nine in ten within 7%."}, "notes": ["Strongest means of largest area. Widths aren't calculated, and a narrow line may stand taller.", "Only a few kinds of bond are examined in naming a mode's motion, so it may also stretch others.", "Polar modes are given at their transverse frequencies, with only the Raman area that is scattered within about 15 cm⁻¹ of those. Their longitudinal and oblique waves scatter at other frequencies, and are left out of the lines, the total and the shares.", "Stability away from Γ wasn't calculated.", "The values leave out spin–orbit coupling.", "The remaining notes are on the crystal's structure and ground state.", "Without spin–orbit coupling, a narrow gap in r²SCAN+rVV10 of a compound of Sb, Te, Hg or Tl can be too wide as well as too narrow.", "With spin–orbit coupling a gap in r²SCAN+rVV10 is usually too narrow, so it needn't be nearer the real one than the gap without."], "caution": "Some of these results are doubtful; see the notes after them.", "values": {"lines_allowed_by_symmetry": 7, "strongest_line_cm-1": null, "strongest_line_percent_of_area": null, "strongest_line_efficiency_1e-9_per_cm_per_sr": null, "total_efficiency_1e-9_per_cm_per_sr": null, "lines": [{"frequency_cm-1": 35, "symmetry": "E2", "area_percent_of_strongest": null, "kinetic_energy_and_motion": "Sb 50%, Sn 50%"}, {"frequency_cm-1": 82, "symmetry": "E2", "area_percent_of_strongest": null, "kinetic_energy_and_motion": "K 97%"}, {"frequency_cm-1": 91, "symmetry": "E1", "area_percent_of_strongest": null, "kinetic_energy_and_motion": "K 86%"}, {"frequency_cm-1": 122, "symmetry": "A1", "area_percent_of_strongest": null, "kinetic_energy_and_motion": "K 86%"}, {"frequency_cm-1": 158, "symmetry": "E1", "area_percent_of_strongest": null, "kinetic_energy_and_motion": "Sb 51%, Sn 49%; stretches Sn–Sb"}, {"frequency_cm-1": 159, "symmetry": "E2", "area_percent_of_strongest": null, "kinetic_energy_and_motion": "Sb 50%, Sn 48%; stretches Sn–Sb"}, {"frequency_cm-1": 177, "symmetry": "A1", "area_percent_of_strongest": null, "kinetic_energy_and_motion": "Sn 52%, Sb 47%; stretches Sn–Sb"}], "optical_modes_by_where_symmetry_allows_them": {"Raman": "3E2", "Raman and infrared": "2A1 + 2E1", "neither Raman nor infrared": "3B1"}, "mean_electronic_permittivity": 9.82}, "structure": {"cell": {"a": 4.381, "c": 12.975}, "sites": [["K", "2b", "1/3", "2/3", 0], ["Sn", "2a", 0, 0, 0.2009], ["Sb", "2b", "1/3", "2/3", 0.3106]], "relaxed_in": "r²SCAN+rVV10", "starting_structure": "a measured one from the Crystallography Open Database"}, "ground_state": {"method": "r²SCAN+rVV10", "program": "dft", "energy_above_hull_meV_per_atom": 0, "magnetic_order": "none"}, "notes_on_the_results": {"notes": ["In r²SCAN+rVV10 the least direct gap is only 0.63 eV, under our limit of 0.7 eV, below which a response of third order depends strongly on the gap, and may not be converged. So the lines' areas are unsettled, and nothing that rests on them counts as a value.", "Its lines under 50 cm⁻¹ aren't counted among the strongest, in the shares or in the efficiencies. They lie close to the laser's own line, and their areas go nearly as the inverse square of an unsure frequency. As calculated, and in percent of the strongest line above 50 cm⁻¹, the area is 6 at 35 cm⁻¹.", "By the unsettled areas, the line of largest area above 50 cm⁻¹, at 159 cm⁻¹ and of symmetry E2, has an efficiency of 3914 × 10⁻⁹ per cm and steradian, and 54% of the area of all the transverse lines above 50 cm⁻¹. Together, they have 7314 × 10⁻⁹ per cm and steradian.", "A spectrum might not resolve the strongest and the line at 157.9 cm⁻¹. As one line, they would have an efficiency of 4855 × 10⁻⁹ per cm and steradian, but only vibrations that symmetry makes equal count as one line here.", "With a least direct gap of only 0.63 eV in r²SCAN+rVV10, the Raman strengths are rough, and in our test a gap of 1.2 eV gave ZnO the wrong strongest line. They grow fast as a gap narrows, so any error in the gap shows in them, and a laser of 2.33 eV that is near the real gap, or above it, gives other strengths, by resonance."]}, "run_times": {"this_property": ["r²SCAN+rVV10 finite-difference Γ-point phonons with their ground state (6 atoms, 243 k-points): 29 s on 16 vCPUs (AMD EPYC).", "r²SCAN DFPT permittivity and Born charges with their ground state (6 atoms, 243 k-points, further k-points of its own for the field's response): 7.8 min on 4 vCPUs (AMD EPYC 7R13).", "r²SCAN DFPT Raman tensors and χ⁽²⁾ with their ground state (6 atoms, 72 k-points, 400-point k-mesh for the density and further k-points of its own for the field's response): 5.2 min on 16 vCPUs (AMD EPYC).", "Together these used 2.0 vCPU-hours."]}}